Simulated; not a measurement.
{"formula": "CaNiSiN", "space_group": "P4/nmm", "property": "plasma frequency and Fermi velocity", "method": {"name": "r²SCAN", "program": "The DFT code and BoltzTraP2 26.3.1", "known_error": "In our tests on 28 metals, its plasma frequencies missed the measured ones by 13% in the median and were mostly too high, most of all in the magnets Fe and FeSn, at 1.7 and 2.6 times the measured."}, "notes": ["BoltzTraP2 interpolated the bands from 2888 irreducible k-points. The sums over the Fermi surface are at 300 K, without spin–orbit coupling. The plasma frequency is Drude's, unscreened. All electrons are taken to have one mean free path λ, which isn't calculated. Correlations that make electrons heavier are left out."], "structure": {"origin_choice": 2, "cell": {"a": 3.592, "c": 8.622}, "sites": [["Ca", "2c", 0.25, 0.25, 0.3636], ["Ni", "2a", 0.75, 0.25, 0], ["Si", "2c", 0.25, 0.25, 0.8371], ["N", "2c", 0.25, 0.25, 0.6415]], "relaxed_in": "r²SCAN", "starting_structure": "a calculated one, made by putting other elements into a structure from the Materials Project or the Crystallography Open Database and relaxing it with the learned potential PET-OMat"}, "values": {"plasma_frequency_eV": 3.47, "rms_fermi_velocity_1e5_m_per_s": 5.36, "resistivity_times_mean_free_path_1e-16_ohm_m2": 23.0, "lowest_plasma_frequency_eV": 2.54, "highest_plasma_frequency_eV": 3.84, "resistivity_times_mean_free_path_along_best_axis_1e-16_ohm_m2": 19.3, "resistivity_times_mean_free_path_along_worst_axis_1e-16_ohm_m2": 37.0}, "ground_state": {"method": "r²SCAN", "program": "dft", "energy_above_hull_meV_per_atom": 4, "magnetic_order": "none"}, "notes_on_the_results": {"notes": ["The plasma frequency is 3.84 eV in the ab plane and 2.54 along c, with a root mean square of 3.47. On their own k-mesh, these sums have 0.22 states per eV and atom at the Fermi level.", "The resistivity times λ is 19.3 × 10⁻¹⁶ Ω m² in the ab plane and 37.0 along c, with a harmonic mean of 23.0."]}, "run_times": {"this_property": ["r²SCAN single point with band energies, 2 runs (8 atoms, 384 k-points): 14 s (bands at 75 k-points) and 15 s (bands at 192 k-points) on 4 vCPUs (AMD EPYC).", "r²SCAN single point with band energies, 8 runs (8 atoms, 384 k-points): from 9 s (bands at 440 k-points) to 19 s (bands at 1,444 k-points) on 16 vCPUs (AMD EPYC), summing to 1.8 min.", "BoltzTraP2, band interpolation and Boltzmann transport, 5 runs (8 atoms, 4 bands): from 4 s (75 irreducible k-points) to 73 s (2,888 irreducible k-points) on 4 vCPUs (AMD EPYC), summing to 97 s.", "Together these used 37 vCPU-minutes."]}}